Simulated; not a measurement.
{"material": "amorphous Zr₀.₇Si₀.₃O₂ on 4H-SiC", "family": "amorphous insulators on GaN and silicon carbide", "design": {"channel": "4H-SiC", "host": "Zr", "guest": "Si", "share": 0.3, "nitrogen": 0}, "what": "one periodic stack of amorphous Zr₀.₇Si₀.₃O₂ and 4H-SiC(0001), with two interfaces", "formula": "Zr23C120H24O78Si130", "method": "Quenched from the melt with the learned potential PET-MAD, and partly relaxed in r²SCAN with the channel's inner planes held. The barriers use this stack's line-up, HSE06 edges for the channel, and dielectric-dependent PBE0 edges for the vibrating glass. The channel is two mirrored halves, whose backs are capped with hydrogen and face each other across a gap.", "check_against_measurements": {"summary": "Barriers for holes were compared with 18 photoemission values from three groups, mostly of simple oxides on GaN. A change of insulator within one group's values was 0.63 eV off, against 1.03 eV for predicting no change, but among the metal oxides alone it was hardly better than predicting no change. Barriers for electrons failed the same check (1.6 eV off, no better than no change), and oxynitrides, the interface's own dipole and the other properties are unchecked.", "properties": {"barrier for holes": {"bar": "missed, with an error in a change of 0.63 eV, where 0.5 was allowed and predicting no change gives 1.03", "least_change_taken_as_resolved": "0.65 eV"}}, "failed": {"barrier for electrons": "an error in a change of 1.63 eV, against a bar of 0.50 and 1.60 for predicting no change"}}, "known_limit": "Against 12 measured cases on GaN and SiC, ten of this method's conduction edges were within about 0.8 eV, as often high as low. MgO's was about 3 eV too low, and that of an oxide of Al and Ti 1.5 eV too high. So a change in the barrier for electrons between insulators was no better than predicting none.", "caveats": ["By our own rule, a cell is partly crystallised if its cations' strongest Bragg peak is over half a perfect crystal's. Glassy ones have 0.15 to 0.4 of it, and some lie between.", "The hybrid's gaps of these glasses can miss those of real films by about 2 eV either way. Silica's is 9.9 eV against a measured 8.9 (Afanas'ev and Stesmans, 2000), and MgO's barriers on GaN are 2.3 eV for holes and 0.1 for electrons, against a measured 1.2 and 2.8 (Supardan and colleagues, 2019)."], "quench_ps": 14.1, "partly_crystallised": false, "strongest_bragg_peak_of_the_cations": 0.265, "barriers_ev": {"electrons": 1.025, "holes": 2.062}, "r2scan_gap_at_one_k_point_ev": 1.764, "largest_force_left_ev_angstrom": 0.099, "structure_from_learned_potential": {"lattice_angstrom": [[9.228, 5.328, 0.0], [-9.228, 5.328, 0.0], [0.0, 0.0, 45.336]], "sites_fractional": [["Si", 0.0002, 0.5018, 0.6035], ["Si", 0.166, 0.84, 0.6039], ["Si", 0.9935, 0.9999, 0.6046], ["Si", 0.1615, 0.3318, 0.6045], ["Si", 0.3266, 0.67, 0.6057], ["Si", 0.3313, 0.1731, 0.6043], ["Si", 0.4933, 0.5004, 0.6077], ["Si", 0.6628, 0.8347, 0.6046], ["Si", 0.498, 0.011, 0.6075], ["Si", 0.6668, 0.3391, 0.6047], ["Si", 0.8326, 0.6706, 0.605], ["Si", 0.8282, 0.1661, 0.6047], ["C", 0.1643, 0.6708, 0.5901], ["C", 0.3332, 0.0063, 0.5907], ["C", 0.1616, 0.1657, 0.5906], ["C", 0.3297, 0.5029, 0.5918], ["C", 0.4961, 0.8382, 0.5933], ["C", 0.4993, 0.3386, 0.5914], ["C", 0.6621, 0.6658, 0.5918], ["C", 0.829, 0.0006, 0.5902], ["C", 0.6642, 0.1705, 0.5908], ["C", 0.8338, 0.5048, 0.5912], ["C", 0.9972, 0.8357, 0.5904], ["C", 0.9963, 0.3329, 0.5906], ["Si", 0.1665, 0.6673, 0.5488], ["Si", 0.334, 0.0015, 0.5492], ["Si", 0.1655, 0.1659, 0.549], ["Si", 0.3331, 0.5008, 0.5497], ["Si", 0.4992, 0.8345, 0.55], ["Si", 0.4999, 0.3345, 0.5495], ["Si", 0.6654, 0.6658, 0.5496], ["Si", 0.8326, 0.0001, 0.5489], ["Si", 0.6657, 0.1669, 0.5494], ["Si", 0.8334, 0.5011, 0.5491], ["Si", 0.9994, 0.8337, 0.5489], ["Si", 0.9993, 0.333, 0.549], ["C", 0.1667, 0.5, 0.5352], ["C", 0.3333, 0.8333, 0.5352], ["C", 0.1667, 1.0, 0.5352], ["C", 0.3333, 0.3333, 0.5352], ["C", 0.5, 0.6667, 0.5352], ["C", 0.5, 0.1667, 0.5352], ["C", 0.6667, 0.5, 0.5352], ["C", 0.8333, 0.8333, 0.5352], ["C", 0.6667, 1.0, 0.5352], ["C", 0.8333, 0.3333, 0.5352], ["C", 0.0, 0.6667, 0.5352], ["C", 0.0, 0.1667, 0.5352], ["Si", 0.1667, 0.5, 0.4934], ["Si", 0.3333, 0.8333, 0.4934], ["Si", 0.1667, 1.0, 0.4934], ["Si", 0.3333, 0.3333, 0.4934], ["Si", 0.5, 0.6667, 0.4934], ["Si", 0.5, 0.1667, 0.4934], ["Si", 0.6667, 0.5, 0.4934], ["Si", 0.8333, 0.8333, 0.4934], ["Si", 0.6667, 1.0, 0.4934], ["Si", 0.8333, 0.3333, 0.4934], ["Si", 0.0, 0.6667, 0.4934], ["Si", 0.0, 0.1667, 0.4934], ["C", 0.1667, 0.6667, 0.4795], ["C", 0.3333, 0.0, 0.4795], ["C", 0.1667, 0.1667, 0.4795], ["C", 0.3333, 0.5, 0.4795], ["C", 0.5, 0.8333, 0.4795], ["C", 0.5, 0.3333, 0.4795], ["C", 0.6667, 0.6667, 0.4795], ["C", 0.8333, 0.0, 0.4795], ["C", 0.6667, 0.1667, 0.4795], ["C", 0.8333, 0.5, 0.4795], ["C", 0.0, 0.8333, 0.4795], ["C", 0.0, 0.3333, 0.4795], ["Si", 0.1667, 0.6667, 0.4378], ["Si", 0.3333, 0.0, 0.4378], ["Si", 0.1667, 0.1667, 0.4378], ["Si", 0.3333, 0.5, 0.4378], ["Si", 0.5, 0.8333, 0.4378], ["Si", 0.5, 0.3333, 0.4378], ["Si", 0.6667, 0.6667, 0.4378], ["Si", 0.8333, 0.0, 0.4378], ["Si", 0.6667, 0.1667, 0.4378], ["Si", 0.8333, 0.5, 0.4378], ["Si", 0.0, 0.8333, 0.4378], ["Si", 0.0, 0.3333, 0.4378], ["C", 1.0, 0.5, 0.4241], ["C", 0.1667, 0.8333, 0.4241], ["C", 0.0, 0.0, 0.4241], ["C", 0.1667, 0.3333, 0.4241], ["C", 0.3333, 0.6667, 0.4241], ["C", 0.3333, 0.1667, 0.4241], ["C", 0.5, 0.5, 0.4241], ["C", 0.6667, 0.8333, 0.4241], ["C", 0.5, 1.0, 0.4241], ["C", 0.6667, 0.3333, 0.4241], ["C", 0.8333, 0.6667, 0.4241], ["C", 0.8333, 0.1667, 0.4241], ["Si", 1.0, 0.5, 0.3823], ["Si", 0.1667, 0.8333, 0.3823], ["Si", 0.0, 0.0, 0.3823], ["Si", 0.1667, 0.3333, 0.3823], ["Si", 0.3333, 0.6667, 0.3823], ["Si", 0.3333, 0.1667, 0.3823], ["Si", 0.5, 0.5, 0.3823], ["Si", 0.6667, 0.8333, 0.3823], ["Si", 0.5, 1.0, 0.3823], ["Si", 0.6667, 0.3333, 0.3823], ["Si", 0.8333, 0.6667, 0.3823], ["Si", 0.8333, 0.1667, 0.3823], ["C", 0.1667, 0.6667, 0.3684], ["C", 0.3333, 0.0, 0.3684], ["C", 0.1667, 0.1667, 0.3684], ["C", 0.3333, 0.5, 0.3684], ["C", 0.5, 0.8333, 0.3684], ["C", 0.5, 0.3333, 0.3684], ["C", 0.6667, 0.6667, 0.3684], ["C", 0.8333, 0.0, 0.3684], ["C", 0.6667, 0.1667, 0.3684], ["C", 0.8333, 0.5, 0.3684], ["C", 0.0, 0.8333, 0.3684], ["C", 0.0, 0.3333, 0.3684], ["H", 0.1667, 0.6667, 0.3448], ["H", 0.3333, 0.0, 0.3448], ["H", 0.1667, 0.1667, 0.3448], ["H", 0.3333, 0.5, 0.3448], ["H", 0.5, 0.8333, 0.3448], ["H", 0.5, 0.3333, 0.3448], ["H", 0.6667, 0.6667, 0.3448], ["H", 0.8333, 0.0, 0.3448], ["H", 0.6667, 0.1667, 0.3448], ["H", 0.8333, 0.5, 0.3448], ["H", 0.0, 0.8333, 0.3448], ["H", 0.0, 0.3333, 0.3448], ["Si", 0.0081, 0.5038, 0.0002], ["Si", 0.1655, 0.8307, 0.0002], ["Si", 0.0006, 0.9984, 0.9992], ["Si", 0.1787, 0.3355, 0.9984], ["Si", 0.3382, 0.6662, 0.0027], ["Si", 0.3372, 0.1699, 0.0016], ["Si", 0.5011, 0.4995, 0.0017], ["Si", 0.6644, 0.8318, 0.0007], ["Si", 0.4989, 0.997, 0.0006], ["Si", 0.6696, 0.334, 0.0009], ["Si", 0.8297, 0.6628, 0.0004], ["Si", 0.8321, 0.1643, 0.9992], ["C", 0.1706, 0.6691, 0.0147], ["C", 0.332, 0.9991, 0.0131], ["C", 0.1676, 0.1653, 0.0136], ["C", 0.3355, 0.499, 0.0153], ["C", 0.5019, 0.835, 0.0153], ["C", 0.5032, 0.3338, 0.015], ["C", 0.6662, 0.6667, 0.0144], ["C", 0.8343, 0.9992, 0.0133], ["C", 0.6665, 0.1653, 0.0138], ["C", 0.8376, 0.4995, 0.0139], ["C", 0.9995, 0.8313, 0.0132], ["C", 0.0048, 0.3325, 0.0112], ["Si", 0.167, 0.6673, 0.0561], ["Si", 0.3328, 0.9996, 0.0556], ["Si", 0.1665, 0.1666, 0.0554], ["Si", 0.3333, 0.4993, 0.0562], ["Si", 0.5008, 0.834, 0.0562], ["Si", 0.5005, 0.3334, 0.0562], ["Si", 0.6664, 0.6668, 0.0558], ["Si", 0.8336, 1.0, 0.0553], ["Si", 0.6667, 0.1663, 0.0555], ["Si", 0.8342, 0.4999, 0.0556], ["Si", 0.9999, 0.833, 0.0553], ["Si", 0.0011, 0.333, 0.0546], ["C", 0.1667, 0.5, 0.0693], ["C", 0.3333, 0.8333, 0.0693], ["C", 0.1667, 1.0, 0.0693], ["C", 0.3333, 0.3333, 0.0693], ["C", 0.5, 0.6667, 0.0693], ["C", 0.5, 0.1667, 0.0693], ["C", 0.6667, 0.5, 0.0693], ["C", 0.8333, 0.8333, 0.0693], ["C", 0.6667, 1.0, 0.0693], ["C", 0.8333, 0.3333, 0.0693], ["C", 0.0, 0.6667, 0.0693], ["C", 0.0, 0.1667, 0.0693], ["Si", 0.1667, 0.5, 0.1111], ["Si", 0.3333, 0.8333, 0.1111], ["Si", 0.1667, 1.0, 0.1111], ["Si", 0.3333, 0.3333, 0.1111], ["Si", 0.5, 0.6667, 0.1111], ["Si", 0.5, 0.1667, 0.1111], ["Si", 0.6667, 0.5, 0.1111], ["Si", 0.8333, 0.8333, 0.1111], ["Si", 0.6667, 1.0, 0.1111], ["Si", 0.8333, 0.3333, 0.1111], ["Si", 0.0, 0.6667, 0.1111], ["Si", 0.0, 0.1667, 0.1111], ["C", 0.1667, 0.6667, 0.125], ["C", 0.3333, 0.0, 0.125], ["C", 0.1667, 0.1667, 0.125], ["C", 0.3333, 0.5, 0.125], ["C", 0.5, 0.8333, 0.125], ["C", 0.5, 0.3333, 0.125], ["C", 0.6667, 0.6667, 0.125], ["C", 0.8333, 0.0, 0.125], ["C", 0.6667, 0.1667, 0.125], ["C", 0.8333, 0.5, 0.125], ["C", 0.0, 0.8333, 0.125], ["C", 0.0, 0.3333, 0.125], ["Si", 0.1667, 0.6667, 0.1666], ["Si", 0.3333, 0.0, 0.1666], ["Si", 0.1667, 0.1667, 0.1666], ["Si", 0.3333, 0.5, 0.1666], ["Si", 0.5, 0.8333, 0.1666], ["Si", 0.5, 0.3333, 0.1666], ["Si", 0.6667, 0.6667, 0.1666], ["Si", 0.8333, 0.0, 0.1666], ["Si", 0.6667, 0.1667, 0.1666], ["Si", 0.8333, 0.5, 0.1666], ["Si", 0.0, 0.8333, 0.1666], ["Si", 0.0, 0.3333, 0.1666], ["C", 1.0, 0.5, 0.1804], ["C", 0.1667, 0.8333, 0.1804], ["C", 0.0, 0.0, 0.1804], ["C", 0.1667, 0.3333, 0.1804], ["C", 0.3333, 0.6667, 0.1804], ["C", 0.3333, 0.1667, 0.1804], ["C", 0.5, 0.5, 0.1804], ["C", 0.6667, 0.8333, 0.1804], ["C", 0.5, 1.0, 0.1804], ["C", 0.6667, 0.3333, 0.1804], ["C", 0.8333, 0.6667, 0.1804], ["C", 0.8333, 0.1667, 0.1804], ["Si", 1.0, 0.5, 0.2222], ["Si", 0.1667, 0.8333, 0.2222], ["Si", 0.0, 0.0, 0.2222], ["Si", 0.1667, 0.3333, 0.2222], ["Si", 0.3333, 0.6667, 0.2222], ["Si", 0.3333, 0.1667, 0.2222], ["Si", 0.5, 0.5, 0.2222], ["Si", 0.6667, 0.8333, 0.2222], ["Si", 0.5, 1.0, 0.2222], ["Si", 0.6667, 0.3333, 0.2222], ["Si", 0.8333, 0.6667, 0.2222], ["Si", 0.8333, 0.1667, 0.2222], ["C", 0.1667, 0.6667, 0.2361], ["C", 0.3333, 0.0, 0.2361], ["C", 0.1667, 0.1667, 0.2361], ["C", 0.3333, 0.5, 0.2361], ["C", 0.5, 0.8333, 0.2361], ["C", 0.5, 0.3333, 0.2361], ["C", 0.6667, 0.6667, 0.2361], ["C", 0.8333, 0.0, 0.2361], ["C", 0.6667, 0.1667, 0.2361], ["C", 0.8333, 0.5, 0.2361], ["C", 0.0, 0.8333, 0.2361], ["C", 0.0, 0.3333, 0.2361], ["H", 0.1667, 0.6667, 0.2597], ["H", 0.3333, 0.0, 0.2597], ["H", 0.1667, 0.1667, 0.2597], ["H", 0.3333, 0.5, 0.2597], ["H", 0.5, 0.8333, 0.2597], ["H", 0.5, 0.3333, 0.2597], ["H", 0.6667, 0.6667, 0.2597], ["H", 0.8333, 0.0, 0.2597], ["H", 0.6667, 0.1667, 0.2597], ["H", 0.8333, 0.5, 0.2597], ["H", 0.0, 0.8333, 0.2597], ["H", 0.0, 0.3333, 0.2597], ["O", 0.1385, 0.866, 0.7849], ["O", 0.8106, 0.1499, 0.9631], ["Si", 0.9962, 0.7581, 0.7672], ["Zr", 0.719, 0.2313, 0.6676], ["O", 0.6132, 0.6172, 0.8318], ["Zr", 0.9853, 0.0149, 0.8355], ["O", 0.4949, 0.4813, 0.9656], ["O", 0.647, 0.9797, 0.9186], ["O", 0.9799, 0.1701, 0.8099], ["O", 0.042, 0.6601, 0.7452], ["O", 0.39, 0.7692, 0.8482], ["Zr", 0.5686, 0.9591, 0.8326], ["O", 0.4567, 0.0569, 0.7516], ["O", 0.8152, 0.1584, 0.6405], ["O", 0.6778, 0.8309, 0.6409], ["O", 0.0399, 0.5319, 0.9646], ["O", 0.9643, 0.9778, 0.641], ["O", 0.0909, 0.2442, 0.704], ["O", 0.7731, 0.7817, 0.9125], ["Zr", 0.9647, 0.6988, 0.8795], ["O", 0.7604, 0.5652, 0.7126], ["O", 0.2328, 0.2081, 0.919], ["O", 0.8984, 0.8144, 0.8552], ["O", 0.9655, 0.841, 0.7402], ["O", 0.4266, 0.9503, 0.8018], ["Si", 0.4869, 0.0386, 0.7166], ["O", 0.6458, 0.7807, 0.7504], ["Zr", 0.6294, 0.6404, 0.718], ["Zr", 0.3207, 0.0543, 0.7854], ["Zr", 0.2922, 0.3064, 0.8268], ["O", 0.2831, 0.1781, 0.6951], ["O", 0.4891, 0.9899, 0.9641], ["O", 0.8361, 0.6935, 0.6418], ["Si", 0.1451, 0.595, 0.7569], ["O", 0.2229, 0.343, 0.9633], ["O", 0.9405, 0.0897, 0.7514], ["O", 0.7164, 0.3274, 0.9101], ["Zr", 0.2899, 0.014, 0.6686], ["Zr", 0.6835, 0.6907, 0.7905], ["O", 0.5838, 0.5219, 0.76], ["O", 0.0976, 0.6624, 0.6852], ["O", 0.996, 0.992, 0.9631], ["Zr", 0.3143, 0.6302, 0.8082], ["O", 0.8906, 0.3301, 0.6959], ["Si", 0.1528, 0.5895, 0.6613], ["Si", 0.3614, 0.336, 0.9456], ["O", 0.1772, 0.4123, 0.9011], ["O", 0.9619, 0.1335, 0.9098], ["Zr", 0.4733, 0.7875, 0.9341], ["O", 0.8583, 0.6643, 0.7875], ["Zr", 0.6717, 0.7254, 0.869], ["Zr", 0.8325, 0.9634, 0.9334], ["O", 0.1171, 0.5683, 0.7923], ["O", 0.302, 0.6688, 0.642], ["Zr", 0.7128, 0.513, 0.9305], ["Zr", 0.3034, 0.3468, 0.671], ["Si", 0.8733, 0.0644, 0.7835], ["O", 0.4214, 0.4723, 0.7128], ["Zr", 0.378, 0.3698, 0.7557], ["O", 0.7367, 0.5534, 0.8846], ["Si", 0.8209, 0.833, 0.654], ["O", 0.3521, 0.6684, 0.9674], ["O", 0.2367, 0.1436, 0.7531], ["O", 0.5756, 0.129, 0.855], ["O", 0.1868, 0.0797, 0.8213], ["O", 0.0868, 0.6238, 0.8661], ["O", 0.808, 0.6453, 0.9653], ["O", 0.7109, 0.0464, 0.7888], ["O", 0.4272, 0.3245, 0.8579], ["O", 0.3279, 0.1866, 0.6405], ["O", 0.0818, 0.9256, 0.6896], ["Si", 0.1213, 0.2433, 0.8973], ["O", 0.9578, 0.6226, 0.9222], ["O", 0.346, 0.1856, 0.9647], ["O", 0.3224, 0.7066, 0.7585], ["O", 0.7972, 0.8054, 0.6892], ["O", 0.4976, 0.0389, 0.6434], ["O", 0.4934, 0.3823, 0.92], ["O", 0.1609, 0.8227, 0.962], ["O", 0.1591, 0.3175, 0.64], ["O", 0.6527, 0.8306, 0.9644], ["O", 0.3138, 0.4478, 0.7888], ["O", 0.1209, 0.1927, 0.8636], ["O", 0.1828, 0.4838, 0.6833], ["O", 0.5301, 0.7713, 0.8003], ["Zr", 0.2562, 0.5996, 0.8775], ["Zr", 0.5329, 0.8955, 0.7623], ["O", 0.3341, 0.9249, 0.7025], ["O", 0.0131, 0.5023, 0.6396], ["O", 0.8532, 0.9098, 0.7983], ["O", 0.4725, 0.4865, 0.6439], ["O", 0.5586, 0.1828, 0.697], ["Zr", 0.5483, 0.267, 0.8791], ["Si", 0.1021, 0.6659, 0.9413], ["Si", 0.0507, 0.3718, 0.7058], ["O", 0.4171, 0.2752, 0.7947], ["O", 0.2652, 0.4841, 0.8426], ["O", 0.0987, 0.4487, 0.7384], ["O", 0.6842, 0.3528, 0.6407], ["O", 0.2457, 0.7147, 0.9205], ["Zr", 0.2426, 0.018, 0.9283], ["O", 0.4728, 0.6794, 0.8985], ["O", 0.7215, 0.9227, 0.8538], ["O", 0.5906, 0.9688, 0.7207], ["Zr", 0.96, 0.7161, 0.7015], ["Zr", 0.6501, 0.1559, 0.9366], ["Zr", 0.0805, 0.0642, 0.7217], ["O", 0.1743, 0.8537, 0.6394], ["O", 0.6708, 0.3328, 0.9646], ["O", 0.4418, 0.0994, 0.9122], ["O", 0.1093, 0.8946, 0.9]]}, "structure_after_r2scan": {"lattice_angstrom": [[9.228, 5.328, 0.0], [-9.228, 5.328, 0.0], [0.0, 0.0, 45.336]], "sites_fractional": [["Si", 0.0004, 0.4998, 0.6032], ["Si", 0.1658, 0.8382, 0.6034], ["Si", 0.9931, 0.9978, 0.6042], ["Si", 0.1619, 0.33, 0.6041], ["Si", 0.3265, 0.6679, 0.605], ["Si", 0.331, 0.1707, 0.6035], ["Si", 0.4937, 0.4987, 0.6068], ["Si", 0.6633, 0.8331, 0.6043], ["Si", 0.4973, 0.0082, 0.6066], ["Si", 0.6672, 0.3371, 0.6045], ["Si", 0.8324, 0.6693, 0.6044], ["Si", 0.8283, 0.1644, 0.604], ["C", 0.1641, 0.6691, 0.5899], ["C", 0.3327, 0.0044, 0.5902], ["C", 0.1614, 0.1641, 0.5903], ["C", 0.3298, 0.5015, 0.5915], ["C", 0.4965, 0.8363, 0.5931], ["C", 0.4997, 0.3367, 0.5912], ["C", 0.6619, 0.6645, 0.5914], ["C", 0.8289, 0.9994, 0.5899], ["C", 0.6642, 0.169, 0.5906], ["C", 0.8339, 0.5033, 0.5912], ["C", 0.9974, 0.8342, 0.5901], ["C", 0.9965, 0.3313, 0.5903], ["Si", 0.1663, 0.6671, 0.5488], ["Si", 0.3338, 0.0011, 0.549], ["Si", 0.1652, 0.1654, 0.5489], ["Si", 0.333, 0.5004, 0.5495], ["Si", 0.4993, 0.8341, 0.5499], ["Si", 0.5002, 0.3341, 0.5493], ["Si", 0.6653, 0.6655, 0.5495], ["Si", 0.8326, 0.9999, 0.5488], ["Si", 0.6657, 0.1667, 0.5492], ["Si", 0.8335, 0.5009, 0.5491], ["Si", 0.9995, 0.8335, 0.5488], ["Si", 0.9994, 0.3326, 0.5489], ["C", 0.1667, 0.5, 0.5352], ["C", 0.3333, 0.8333, 0.5352], ["C", 0.1667, 1.0, 0.5352], ["C", 0.3333, 0.3333, 0.5352], ["C", 0.5, 0.6667, 0.5352], ["C", 0.5, 0.1667, 0.5352], ["C", 0.6667, 0.5, 0.5352], ["C", 0.8333, 0.8333, 0.5352], ["C", 0.6667, 1.0, 0.5352], ["C", 0.8333, 0.3333, 0.5352], ["C", 0.0, 0.6667, 0.5352], ["C", 0.0, 0.1667, 0.5352], ["Si", 0.1667, 0.5, 0.4934], ["Si", 0.3333, 0.8333, 0.4934], ["Si", 0.1667, 1.0, 0.4934], ["Si", 0.3333, 0.3333, 0.4934], ["Si", 0.5, 0.6667, 0.4934], ["Si", 0.5, 0.1667, 0.4934], ["Si", 0.6667, 0.5, 0.4934], ["Si", 0.8333, 0.8333, 0.4934], ["Si", 0.6667, 1.0, 0.4934], ["Si", 0.8333, 0.3333, 0.4934], ["Si", 0.0, 0.6667, 0.4934], ["Si", 0.0, 0.1667, 0.4934], ["C", 0.1667, 0.6667, 0.4795], ["C", 0.3333, 0.0, 0.4795], ["C", 0.1667, 0.1667, 0.4795], ["C", 0.3333, 0.5, 0.4795], ["C", 0.5, 0.8333, 0.4795], ["C", 0.5, 0.3333, 0.4795], ["C", 0.6667, 0.6667, 0.4795], ["C", 0.8333, 0.0, 0.4795], ["C", 0.6667, 0.1667, 0.4795], ["C", 0.8333, 0.5, 0.4795], ["C", 0.0, 0.8333, 0.4795], ["C", 0.0, 0.3333, 0.4795], ["Si", 0.1667, 0.6667, 0.4378], ["Si", 0.3333, 0.0, 0.4378], ["Si", 0.1667, 0.1667, 0.4378], ["Si", 0.3333, 0.5, 0.4378], ["Si", 0.5, 0.8333, 0.4378], ["Si", 0.5, 0.3333, 0.4378], ["Si", 0.6667, 0.6667, 0.4378], ["Si", 0.8333, 0.0, 0.4378], ["Si", 0.6667, 0.1667, 0.4378], ["Si", 0.8333, 0.5, 0.4378], ["Si", 0.0, 0.8333, 0.4378], ["Si", 0.0, 0.3333, 0.4378], ["C", 1.0, 0.5, 0.4241], ["C", 0.1667, 0.8333, 0.4241], ["C", 0.0, 0.0, 0.4241], ["C", 0.1667, 0.3333, 0.4241], ["C", 0.3333, 0.6667, 0.4241], ["C", 0.3333, 0.1667, 0.4241], ["C", 0.5, 0.5, 0.4241], ["C", 0.6667, 0.8333, 0.4241], ["C", 0.5, 1.0, 0.4241], ["C", 0.6667, 0.3333, 0.4241], ["C", 0.8333, 0.6667, 0.4241], ["C", 0.8333, 0.1667, 0.4241], ["Si", 1.0, 0.5, 0.3823], ["Si", 0.1667, 0.8333, 0.3823], ["Si", 0.0, 0.0, 0.3823], ["Si", 0.1667, 0.3333, 0.3823], ["Si", 0.3333, 0.6667, 0.3823], ["Si", 0.3333, 0.1667, 0.3823], ["Si", 0.5, 0.5, 0.3823], ["Si", 0.6667, 0.8333, 0.3823], ["Si", 0.5, 1.0, 0.3823], ["Si", 0.6667, 0.3333, 0.3823], ["Si", 0.8333, 0.6667, 0.3823], ["Si", 0.8333, 0.1667, 0.3823], ["C", 0.1667, 0.6667, 0.3684], ["C", 0.3333, 0.0, 0.3684], ["C", 0.1667, 0.1667, 0.3684], ["C", 0.3333, 0.5, 0.3684], ["C", 0.5, 0.8333, 0.3684], ["C", 0.5, 0.3333, 0.3684], ["C", 0.6667, 0.6667, 0.3684], ["C", 0.8333, 0.0, 0.3684], ["C", 0.6667, 0.1667, 0.3684], ["C", 0.8333, 0.5, 0.3684], ["C", 0.0, 0.8333, 0.3684], ["C", 0.0, 0.3333, 0.3684], ["H", 0.1667, 0.6667, 0.3448], ["H", 0.3333, 0.0, 0.3448], ["H", 0.1667, 0.1667, 0.3448], ["H", 0.3333, 0.5, 0.3448], ["H", 0.5, 0.8333, 0.3448], ["H", 0.5, 0.3333, 0.3448], ["H", 0.6667, 0.6667, 0.3448], ["H", 0.8333, 0.0, 0.3448], ["H", 0.6667, 0.1667, 0.3448], ["H", 0.8333, 0.5, 0.3448], ["H", 0.0, 0.8333, 0.3448], ["H", 0.0, 0.3333, 0.3448], ["Si", 0.009, 0.5024, 1.0], ["Si", 0.166, 0.8292, 0.0002], ["Si", 0.0021, 0.9974, 0.9991], ["Si", 0.1797, 0.3342, 0.9978], ["Si", 0.3388, 0.6649, 0.0022], ["Si", 0.338, 0.1684, 0.0014], ["Si", 0.502, 0.4984, 0.0013], ["Si", 0.6654, 0.8304, 0.0005], ["Si", 0.4989, 0.9954, 0.0001], ["Si", 0.6707, 0.3334, 0.0006], ["Si", 0.831, 0.6618, 1.0], ["Si", 0.834, 0.1634, 0.9989], ["C", 0.1713, 0.6678, 0.0145], ["C", 0.3328, 0.9979, 0.0129], ["C", 0.1688, 0.1645, 0.0134], ["C", 0.3361, 0.4981, 0.015], ["C", 0.5026, 0.8339, 0.0149], ["C", 0.5041, 0.3328, 0.0148], ["C", 0.6673, 0.6655, 0.0142], ["C", 0.8353, 0.9982, 0.0131], ["C", 0.6674, 0.1642, 0.0134], ["C", 0.8387, 0.4987, 0.0137], ["C", 0.0004, 0.8302, 0.0131], ["C", 0.0059, 0.3316, 0.011], ["Si", 0.1671, 0.6671, 0.0559], ["Si", 0.3328, 0.9994, 0.0555], ["Si", 0.1666, 0.1665, 0.0552], ["Si", 0.3334, 0.4992, 0.0559], ["Si", 0.5008, 0.8338, 0.056], ["Si", 0.5007, 0.3333, 0.056], ["Si", 0.6664, 0.6665, 0.0557], ["Si", 0.8336, 0.9997, 0.0551], ["Si", 0.6667, 0.1659, 0.0553], ["Si", 0.8344, 0.4997, 0.0554], ["Si", 0.9999, 0.8327, 0.0552], ["Si", 0.0014, 0.3328, 0.0545], ["C", 0.1667, 0.5, 0.0693], ["C", 0.3333, 0.8333, 0.0693], ["C", 0.1667, 1.0, 0.0693], ["C", 0.3333, 0.3333, 0.0693], ["C", 0.5, 0.6667, 0.0693], ["C", 0.5, 0.1667, 0.0693], ["C", 0.6667, 0.5, 0.0693], ["C", 0.8333, 0.8333, 0.0693], ["C", 0.6667, 1.0, 0.0693], ["C", 0.8333, 0.3333, 0.0693], ["C", 0.0, 0.6667, 0.0693], ["C", 0.0, 0.1667, 0.0693], ["Si", 0.1667, 0.5, 0.1111], ["Si", 0.3333, 0.8333, 0.1111], ["Si", 0.1667, 1.0, 0.1111], ["Si", 0.3333, 0.3333, 0.1111], ["Si", 0.5, 0.6667, 0.1111], ["Si", 0.5, 0.1667, 0.1111], ["Si", 0.6667, 0.5, 0.1111], ["Si", 0.8333, 0.8333, 0.1111], ["Si", 0.6667, 1.0, 0.1111], ["Si", 0.8333, 0.3333, 0.1111], ["Si", 0.0, 0.6667, 0.1111], ["Si", 0.0, 0.1667, 0.1111], ["C", 0.1667, 0.6667, 0.125], ["C", 0.3333, 0.0, 0.125], ["C", 0.1667, 0.1667, 0.125], ["C", 0.3333, 0.5, 0.125], ["C", 0.5, 0.8333, 0.125], ["C", 0.5, 0.3333, 0.125], ["C", 0.6667, 0.6667, 0.125], ["C", 0.8333, 0.0, 0.125], ["C", 0.6667, 0.1667, 0.125], ["C", 0.8333, 0.5, 0.125], ["C", 0.0, 0.8333, 0.125], ["C", 0.0, 0.3333, 0.125], ["Si", 0.1667, 0.6667, 0.1666], ["Si", 0.3333, 0.0, 0.1666], ["Si", 0.1667, 0.1667, 0.1666], ["Si", 0.3333, 0.5, 0.1666], ["Si", 0.5, 0.8333, 0.1666], ["Si", 0.5, 0.3333, 0.1666], ["Si", 0.6667, 0.6667, 0.1666], ["Si", 0.8333, 0.0, 0.1666], ["Si", 0.6667, 0.1667, 0.1666], ["Si", 0.8333, 0.5, 0.1666], ["Si", 0.0, 0.8333, 0.1666], ["Si", 0.0, 0.3333, 0.1666], ["C", 1.0, 0.5, 0.1804], ["C", 0.1667, 0.8333, 0.1804], ["C", 0.0, 0.0, 0.1804], ["C", 0.1667, 0.3333, 0.1804], ["C", 0.3333, 0.6667, 0.1804], ["C", 0.3333, 0.1667, 0.1804], ["C", 0.5, 0.5, 0.1804], ["C", 0.6667, 0.8333, 0.1804], ["C", 0.5, 1.0, 0.1804], ["C", 0.6667, 0.3333, 0.1804], ["C", 0.8333, 0.6667, 0.1804], ["C", 0.8333, 0.1667, 0.1804], ["Si", 1.0, 0.5, 0.2222], ["Si", 0.1667, 0.8333, 0.2222], ["Si", 0.0, 0.0, 0.2222], ["Si", 0.1667, 0.3333, 0.2222], ["Si", 0.3333, 0.6667, 0.2222], ["Si", 0.3333, 0.1667, 0.2222], ["Si", 0.5, 0.5, 0.2222], ["Si", 0.6667, 0.8333, 0.2222], ["Si", 0.5, 1.0, 0.2222], ["Si", 0.6667, 0.3333, 0.2222], ["Si", 0.8333, 0.6667, 0.2222], ["Si", 0.8333, 0.1667, 0.2222], ["C", 0.1667, 0.6667, 0.2361], ["C", 0.3333, 0.0, 0.2361], ["C", 0.1667, 0.1667, 0.2361], ["C", 0.3333, 0.5, 0.2361], ["C", 0.5, 0.8333, 0.2361], ["C", 0.5, 0.3333, 0.2361], ["C", 0.6667, 0.6667, 0.2361], ["C", 0.8333, 0.0, 0.2361], ["C", 0.6667, 0.1667, 0.2361], ["C", 0.8333, 0.5, 0.2361], ["C", 0.0, 0.8333, 0.2361], ["C", 0.0, 0.3333, 0.2361], ["H", 0.1667, 0.6667, 0.2597], ["H", 0.3333, 0.0, 0.2597], ["H", 0.1667, 0.1667, 0.2597], ["H", 0.3333, 0.5, 0.2597], ["H", 0.5, 0.8333, 0.2597], ["H", 0.5, 0.3333, 0.2597], ["H", 0.6667, 0.6667, 0.2597], ["H", 0.8333, 0.0, 0.2597], ["H", 0.6667, 0.1667, 0.2597], ["H", 0.8333, 0.5, 0.2597], ["H", 0.0, 0.8333, 0.2597], ["H", 0.0, 0.3333, 0.2597], ["O", 0.1532, 0.8597, 0.7853], ["O", 0.8158, 0.1487, 0.9627], ["Si", 0.0097, 0.7555, 0.7676], ["Zr", 0.7262, 0.2314, 0.6674], ["O", 0.6189, 0.6127, 0.832], ["Zr", 0.9915, 0.0091, 0.8362], ["O", 0.497, 0.4801, 0.9651], ["O", 0.6511, 0.9793, 0.9185], ["O", 0.9932, 0.166, 0.81], ["O", 0.0524, 0.6554, 0.7454], ["O", 0.3972, 0.765, 0.8479], ["Zr", 0.5762, 0.9533, 0.8329], ["O", 0.4634, 0.046, 0.7511], ["O", 0.8148, 0.1559, 0.6398], ["O", 0.6793, 0.8284, 0.6405], ["O", 0.0421, 0.5275, 0.9642], ["O", 0.9638, 0.9745, 0.6404], ["O", 0.0986, 0.2401, 0.7031], ["O", 0.7798, 0.7833, 0.9122], ["Zr", 0.9737, 0.6952, 0.8795], ["O", 0.7684, 0.5645, 0.7119], ["O", 0.2371, 0.2028, 0.9186], ["O", 0.9046, 0.805, 0.8545], ["O", 0.9833, 0.842, 0.7407], ["O", 0.443, 0.9522, 0.8016], ["Si", 0.4866, 0.0226, 0.7161], ["O", 0.6592, 0.7786, 0.7511], ["Zr", 0.6368, 0.6376, 0.7179], ["Zr", 0.3321, 0.0515, 0.7858], ["Zr", 0.2983, 0.3001, 0.827], ["O", 0.2905, 0.1731, 0.6942], ["O", 0.4887, 0.9875, 0.9634], ["O", 0.8345, 0.6911, 0.6411], ["Si", 0.155, 0.59, 0.7572], ["O", 0.2251, 0.3394, 0.9627], ["O", 0.9542, 0.0885, 0.7513], ["O", 0.7242, 0.3249, 0.91], ["Zr", 0.2997, 0.0115, 0.6675], ["Zr", 0.6943, 0.6871, 0.7907], ["O", 0.5947, 0.5196, 0.7602], ["O", 0.0989, 0.6583, 0.684], ["O", 0.9991, 0.9912, 0.9629], ["Zr", 0.3234, 0.6232, 0.8083], ["O", 0.8987, 0.3264, 0.6958], ["Si", 0.1547, 0.5837, 0.6609], ["Si", 0.3649, 0.3328, 0.9455], ["O", 0.1802, 0.4063, 0.9007], ["O", 0.9646, 0.1264, 0.9084], ["Zr", 0.477, 0.7868, 0.9343], ["O", 0.868, 0.6604, 0.7868], ["Zr", 0.6782, 0.7195, 0.8693], ["Zr", 0.8369, 0.9621, 0.9338], ["O", 0.1262, 0.5591, 0.7923], ["O", 0.3021, 0.6654, 0.6413], ["Zr", 0.716, 0.509, 0.9308], ["Zr", 0.3075, 0.3416, 0.6698], ["Si", 0.8865, 0.0614, 0.7835], ["O", 0.4304, 0.4662, 0.7133], ["Zr", 0.3904, 0.3661, 0.756], ["O", 0.7429, 0.551, 0.8848], ["Si", 0.8218, 0.8304, 0.6541], ["O", 0.3514, 0.6653, 0.9669], ["O", 0.2538, 0.1405, 0.7523], ["O", 0.5869, 0.1272, 0.8544], ["O", 0.1925, 0.074, 0.8208], ["O", 0.0951, 0.6201, 0.8654], ["O", 0.8126, 0.6459, 0.9648], ["O", 0.724, 0.0424, 0.7882], ["O", 0.4365, 0.3171, 0.8571], ["O", 0.3275, 0.1824, 0.6397], ["O", 0.0833, 0.923, 0.6886], ["Si", 0.1263, 0.2375, 0.8973], ["O", 0.9635, 0.6215, 0.9221], ["O", 0.3503, 0.1833, 0.9644], ["O", 0.3318, 0.7013, 0.7587], ["O", 0.7988, 0.8023, 0.6892], ["O", 0.4945, 0.035, 0.6424], ["O", 0.4972, 0.3798, 0.9197], ["O", 0.1631, 0.8196, 0.9619], ["O", 0.1623, 0.3157, 0.6396], ["O", 0.6542, 0.8281, 0.9641], ["O", 0.3212, 0.4418, 0.7889], ["O", 0.1307, 0.1895, 0.8635], ["O", 0.188, 0.4813, 0.683], ["O", 0.5386, 0.7671, 0.8005], ["Zr", 0.2632, 0.5951, 0.8777], ["Zr", 0.5443, 0.8918, 0.7625], ["O", 0.332, 0.9146, 0.702], ["O", 0.0152, 0.4957, 0.6392], ["O", 0.8659, 0.9064, 0.7982], ["O", 0.4729, 0.4831, 0.643], ["O", 0.5608, 0.1673, 0.6965], ["Zr", 0.5594, 0.2635, 0.8784], ["Si", 0.1066, 0.6637, 0.9416], ["Si", 0.0587, 0.3675, 0.7059], ["O", 0.4259, 0.2707, 0.7949], ["O", 0.2755, 0.4803, 0.843], ["O", 0.1094, 0.4456, 0.7381], ["O", 0.6856, 0.3483, 0.6406], ["O", 0.2489, 0.7135, 0.9202], ["Zr", 0.252, 0.0145, 0.9281], ["O", 0.4777, 0.6791, 0.8986], ["O", 0.7315, 0.9164, 0.8532], ["O", 0.5856, 0.947, 0.7197], ["Zr", 0.9706, 0.7166, 0.7022], ["Zr", 0.6555, 0.1549, 0.9368], ["Zr", 0.0938, 0.0626, 0.7212], ["O", 0.1767, 0.8535, 0.6389], ["O", 0.6738, 0.3321, 0.9642], ["O", 0.4495, 0.0974, 0.911], ["O", 0.1218, 0.8938, 0.8992]]}, "definitions": "The barrier for holes is the channel's valence edge less the insulator's, and that for electrons is the insulator's conduction edge less the channel's. By our own rule, the glass's valence edge passes over one filled level for every 20 anions, which in oxides usually puts it 0.2 to 0.7 eV under the highest, and with nitrogen can put it further. Its conduction edge passes over up to as many empty levels that are spread over fewer than ten atoms.", "run_times": ["r²SCAN and HSE06 on the channel's crystal (8 atoms): 8 s on 16 vCPUs (Intel Xeon).", "melt, quench and vibrations of the glass with PET-MAD, 6 runs (102 atoms): 1,764 to 1,959 s each on 4 vCPUs (AMD EPYC).", "r²SCAN relaxation of the glass in the DFT code, 6 runs (102 atoms): 129 to 312 s each on 16 vCPUs (AMD EPYC, Intel Xeon).", "levels of the glass in the DFT code, once with HSE06 and twice with dielectric-dependent PBE0, 6 runs (102 atoms): 191 to 314 s each on 16 vCPUs (AMD EPYC, Intel Xeon).", "melt and quench of the insulator on the channel with PET-MAD, 10 runs (279 atoms): 809 to 1,711 s each on 16 vCPUs (AMD EPYC, Intel Xeon).", "r²SCAN relaxation of the stack in the DFT code, 10 runs (375 atoms): 168 to 806 s each on 16 vCPUs (AMD EPYC, Intel Xeon)."]}